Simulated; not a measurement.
{"conductor": "MoP (WC type)", "space_group": "P-6m2 (187)", "shape": "a free-standing wire along [0001]", "atoms_in_the_bare_cut's_repeat": "Mo37P36", "nominal_diameter_nm_at_r²SCAN's_lattice": 2.05, "series": ["The wires of MoP (WC type) along [0001]"], "about": "The ballistic conductance counts the channels that are open along the current, with the atoms at rest. It's the most that this perfect periodic structure could pass, with ideal contacts, and isn't a resistivity: a real line conducts far less once it's longer than a mean free path, and roughness can scatter its surface's states most.", "method": "Plane-wave PAW DFT in VASP, in r²SCAN, PBEsol and RPBE, at 450 eV, with the datasets P and Mo_pv, about 11 Å of vacuum and no dipole correction. The structure is r²SCAN's, and in PBEsol and RPBE it's scaled evenly to that method's own bulk volume, without being relaxed again. The self-consistent run, which gives the work function, has a Gaussian smearing of 0.06 eV, and k-points that span 60 Å or more. In its fixed potential we took the bands and their slopes at 60 k-points in r²SCAN, on a mesh that is 3 times as fine near the Fermi level. Our own script then continued each level linearly across its cell of that mesh, found the chemical potential at 300 K, and averaged the number of open channels over the electrons' energies. The bulk's values are calculated likewise, along the same direction. The nominal diameter and cross-section are those of a cylinder that holds the conductor's atoms at the bulk's mean volume for an atom. The excess energy is at 0 K, over as much of the bulk crystal as its atoms make, with the rest as Mo metal. That is a lower bound, as the conductor may form a richer compound before it can stand beside that element. 1 fΩ m² is 10⁻¹⁵ Ω m², and one quantum is 77.5 µS.", "structure_found_by": "Of the round cuts of about this diameter through the crystal, we took the one that breaks the fewest bonds for its girth and keeps near the formula, by a count of bonds and not by DFT. It keeps r²SCAN's bulk lattice along its axis, in the shortest repeat. PBEsol relaxed all its atoms, both as cut and from a shaken start with no symmetry. The shaken one ended no lower, to within 18 meV, so r²SCAN then relaxed the other. Longer repeats and other packings weren't searched, so it needn't be the lowest form, and a real wire might reconstruct or break up. r²SCAN's relaxation has 0.1 eV of smearing, and k-points that span 40 Å or more. With those it also tried a start with parallel moments and one with mixed signs. The cell is 0.013 eV lower with moments, so it was relaxed again with them, and the other methods start from those. Each method's final run also started from larger moments, whose state is taken, with no further relaxation, if it's over 3 meV lower. Another magnetic order may be lower still.", "tests": "Our sums gave free electrons' exact conductance within 1% in one, two and three dimensions, but they can miscount at a node or a small gap, usually upwards, unless the mesh there is very fine. Several metals' bulk conductances are within about 1% of those that a second code, our DFT code, gave by another method, and CoSi's and CuAl2's within 3%. A finer mesh moved most tested bulks' by at most about 1%. In six wires, of Cu, Ru, Mo, NiAl, CoSi and NbAs, a cutoff of 600 eV, 5 Å more vacuum or denser k-points in the self-consistent run moved r²SCAN's conductance by at most 1.3%, its excess energy by 0.2% and its work function by 0.09 eV (2%). Two other settings matter more. ", "lab_check": "The conductance hasn't been checked against measurements. The work functions missed our check, on 24 clean faces of ten elements, in films of 1.5 nm or more, against Derry, Kern and Worth's recommended values (as arXiv:1902.07811 quotes them). On average r²SCAN's were 0.28 eV (5.9%) off, PBEsol's 0.20 eV (4.2%) and RPBE's 0.41 eV (8.7%), mostly too low, where our mark was 5%. Their changes between faces were 38 to 43% off, against a mark of 35%, though about 89% had the right sign.", "doubts": ["Some of these results are doubtful; see the notes after them."], "results": {"r²SCAN": {"ballistic_conductance_along": {"[0001]": {"in_quanta_of_2e2_over_h": 18.1, "per_area_of_the_cross_section_per_fOhm_m2": 0.424, "the_bulk's_per_fOhm_m2": 0.734, "over_the_bulk's": 0.578, "quanta_with_the_chemical_potential_shifted_by_eV": {"-0.2": 18.4, "-0.1": 17.8, "+0.1": 18.2, "+0.2": 17.8}, "percent_in_the_up_spin": 51, "conductivity_over_the_bulk's_if_all_states_had_one_lifetime": 0.28}}, "density_of_states_at_the_chemical_potential_per_eV_and_atom_of_the_conductor": 0.509, "the_bulk's_density_of_states": 0.369, "work_function_eV": 4.38, "excess_energy_eV_per_atom": 0.425, "excess_energy_per_nominal_surface_J_m2": 2.42, "moments_in_the_atoms'_spheres_muB": {"least": -0.17, "most": 0.14, "sum": 0.2}}, "PBEsol": {"lengths_scaled_by": 0.993, "ballistic_conductance_along": {"[0001]": {"in_quanta_of_2e2_over_h": 17.5, "per_area_of_the_cross_section_per_fOhm_m2": 0.415, "the_bulk's_per_fOhm_m2": 0.758, "over_the_bulk's": 0.548, "quanta_with_the_chemical_potential_shifted_by_eV": {"-0.2": 21.7, "-0.1": 17.6, "+0.1": 20.3, "+0.2": 18.5}, "conductivity_over_the_bulk's_if_all_states_had_one_lifetime": 0.253}}, "density_of_states_at_the_chemical_potential_per_eV_and_atom_of_the_conductor": 0.559, "the_bulk's_density_of_states": 0.384, "work_function_eV": 4.52, "excess_energy_eV_per_atom": 0.444, "excess_energy_per_nominal_surface_J_m2": 2.57, "moments_in_the_atoms'_spheres_muB": "none"}, "RPBE": {"lengths_scaled_by": 1.0061, "ballistic_conductance_along": {"[0001]": {"in_quanta_of_2e2_over_h": 17.7, "per_area_of_the_cross_section_per_fOhm_m2": 0.41, "the_bulk's_per_fOhm_m2": 0.737, "over_the_bulk's": 0.556, "quanta_with_the_chemical_potential_shifted_by_eV": {"-0.2": 21.3, "-0.1": 17.7, "+0.1": 19.9, "+0.2": 17.8}, "conductivity_over_the_bulk's_if_all_states_had_one_lifetime": 0.261}}, "density_of_states_at_the_chemical_potential_per_eV_and_atom_of_the_conductor": 0.629, "the_bulk's_density_of_states": 0.408, "work_function_eV": 4.24, "excess_energy_eV_per_atom": 0.364, "excess_energy_per_nominal_surface_J_m2": 2.05, "moments_in_the_atoms'_spheres_muB": "none"}}, "agreement_on_the_conductance_per_area": {"[0001]": {"range_across_methods_as_percent_of_their_mean": 4, "it_is": "below the bulk's in every method"}}, "inside_the_wire": {"about": "In r²SCAN. The shares of the conductance along [0001] weigh each state by its projections on the atoms' spheres, which favour d orbitals.", "a_bond_joins_atoms_of_the_ideal_cut_within_A": 2.94, "percent_of_the_bulk's_bonds_lost": 10, "mean_change_in_a_bond's_length_percent": -0.7, "widest_distance_across_between_nuclei_A": 19.4, "percent_of_atoms_that_lost_a_bond": 29, "percent_of_the_conductance_on_those": 39}, "structure_in_r²SCAN": {"repeat_A": [[3.1801, 0.0, 0.0]], "currents'_directions": {"[0001]": [1.0, 0.0, 0.0]}, "atoms_A": [["Mo", 0.0, 7.7, 13.337], ["P", 1.59, 6.086, 14.269], ["P", 1.59, 7.7, 11.473], ["P", 1.59, 9.314, 14.269], ["Mo", 0.0, 6.101, 16.123], ["Mo", 0.0, 9.313, 10.559], ["Mo", 0.0, 9.299, 16.123], ["Mo", 0.0, 10.912, 13.328], ["Mo", 0.0, 4.488, 13.328], ["Mo", 0.0, 6.086, 10.559], ["P", 1.59, 7.7, 17.069], ["P", 1.59, 10.932, 11.471], ["P", 1.59, 4.467, 11.471], ["P", 1.59, 9.309, 8.672], ["P", 1.59, 4.464, 17.062], ["P", 1.59, 2.856, 14.276], ["P", 1.59, 6.091, 8.672], ["P", 1.59, 12.544, 14.276], ["P", 1.59, 10.936, 17.062], ["Mo", 0.0, 12.537, 10.544], ["Mo", 0.0, 2.817, 16.156], ["Mo", 0.0, 7.7, 18.923], ["Mo", 0.0, 7.7, 7.698], ["Mo", 0.0, 12.583, 16.156], ["Mo", 0.0, 2.862, 10.544], ["Mo", 0.0, 4.435, 18.951], ["Mo", 0.0, 10.929, 7.702], ["Mo", 0.0, 10.965, 18.951], ["Mo", 0.0, 14.195, 13.357], ["Mo", 0.0, 1.205, 13.357], ["Mo", 0.0, 4.471, 7.702], ["P", 1.59, 6.075, 19.838], ["P", 1.59, 12.518, 8.679], ["P", 1.59, 14.142, 11.493], ["P", 1.59, 9.325, 19.838], ["P", 1.59, 1.257, 11.493], ["P", 1.59, 2.882, 8.679], ["P", 1.59, 1.166, 17.109], ["P", 1.59, 7.7, 5.792], ["P", 1.59, 14.234, 17.109], ["P", 1.59, 10.938, 5.821], ["P", 1.59, 2.81, 19.899], ["P", 1.59, -0.428, 14.291], ["P", 1.59, 4.462, 5.821], ["P", 1.59, 15.828, 14.29], ["P", 1.59, 12.59, 19.899], ["Mo", 0.0, 6.084, 21.674], ["Mo", 0.0, 9.325, 5.163], ["Mo", 0.0, 14.112, 7.77], ["Mo", 0.0, 1.434, 18.831], ["Mo", 0.0, 9.316, 21.674], ["Mo", 0.0, 15.727, 10.567], ["Mo", 0.0, -0.191, 16.017], ["Mo", 0.0, 6.076, 5.163], ["Mo", 0.0, 13.967, 18.83], ["Mo", 0.0, 1.288, 7.769], ["Mo", 0.0, 15.591, 16.016], ["Mo", 0.0, -0.328, 10.567], ["P", 1.59, 7.7, 22.686], ["P", 1.59, 15.797, 8.662], ["P", 1.59, -0.397, 8.662], ["Mo", 0.0, 3.013, 21.615], ["Mo", 0.0, 12.526, 5.14], ["Mo", 0.0, 12.387, 21.614], ["Mo", 0.0, 17.212, 13.256], ["Mo", 0.0, -1.812, 13.257], ["Mo", 0.0, 2.875, 5.139], ["P", 1.59, 4.459, 22.659], ["P", 1.59, 14.154, 5.869], ["P", 1.59, 10.941, 22.659], ["P", 1.59, 17.394, 11.482], ["P", 1.59, -1.994, 11.482], ["P", 1.59, 1.247, 5.869]], "their_moments_muB": [0.0, 0.0, 0.0, 0.0, 0.01, 0.0, 0.01, 0.0, 0.0, 0.0, 0.0, 0.0, 0.0, 0.0, 0.0, 0.0, 0.0, 0.0, 0.0, 0.0, 0.0, 0.0, 0.01, 0.0, 0.0, 0.0, 0.0, 0.0, 0.0, 0.0, 0.0, 0.0, 0.0, 0.0, 0.0, 0.0, 0.0, 0.01, -0.01, 0.01, 0.0, 0.0, 0.0, 0.0, 0.0, 0.0, 0.0, 0.06, 0.02, -0.06, 0.0, -0.02, -0.05, 0.06, -0.06, 0.02, -0.05, -0.02, 0.0, 0.0, 0.0, 0.17, -0.2, 0.17, 0.19, 0.19, -0.2, 0.01, -0.01, 0.01, 0.01, 0.01, -0.01]}, "notes_on_the_results": {"doubts": ["It has moments in r²SCAN, unlike the bulk in these runs. r²SCAN tends to overestimate a metal's moments, so they may be too large or spurious.", "The methods differ by over half on the largest moment, which is part of their spread.", "Its moments gain only 13 meV, on few k-points, and weren't checked on denser ones, which removed some such gains in other wires."]}, "run_times": ["r²SCAN relaxation of a bulk crystal, in VASP, 4 runs (1 to 2 atoms): 13 to 80 s each on 16 vCPUs (AMD EPYC).", "r²SCAN bands of a bulk crystal, in VASP (2 atoms): 307 s on 16 vCPUs (AMD EPYC).", "PBEsol relaxation of a bulk crystal, in VASP, 4 runs (1 to 2 atoms): 6 to 25 s each on 16 vCPUs (AMD EPYC).", "PBEsol bands of a bulk crystal, in VASP (2 atoms): 85 s on 16 vCPUs (Intel Xeon).", "RPBE relaxation of a bulk crystal, in VASP, 4 runs (1 to 2 atoms): 9 to 28 s each on 16 vCPUs (AMD EPYC).", "RPBE bands of a bulk crystal, in VASP (2 atoms): 112 s on 16 vCPUs (AMD EPYC).", "PBEsol relaxation of a wire, in VASP, 2 runs (73 atoms): 10,929 to 18,017 s each on 32 vCPUs (AMD EPYC, Intel Xeon).", "r²SCAN relaxation of a wire, in VASP, 2 runs (73 atoms): 8,745 to 10,722 s each on 32 vCPUs (AMD EPYC).", "r²SCAN single point of a wire, in VASP, 3 runs (73 atoms): 9,199 to 38,237 s each on 32 vCPUs (AMD EPYC).", "r²SCAN bands of a wire, in VASP (73 atoms): 30,925 s on 32 vCPUs (Intel Xeon).", "r²SCAN single point of a bulk crystal, in VASP, 2 runs (1 to 2 atoms): 17 to 42 s each on 16 vCPUs (AMD EPYC, Intel Xeon).", "PBEsol bands of a wire, in VASP (73 atoms): 23,129 s on 32 vCPUs (AMD EPYC).", "PBEsol single point of a wire, in VASP (73 atoms): 13,606 s on 32 vCPUs (Intel Xeon).", "PBEsol single point of a bulk crystal, in VASP, 2 runs (1 to 2 atoms): 12 to 14 s each on 16 vCPUs (AMD EPYC, Intel Xeon).", "RPBE bands of a wire, in VASP (73 atoms): 33,372 s on 32 vCPUs (Intel Xeon).", "RPBE single point of a wire, in VASP (73 atoms): 10,898 s on 32 vCPUs (Intel Xeon).", "RPBE single point of a bulk crystal, in VASP, 2 runs (1 to 2 atoms): 9 to 13 s each on 16 vCPUs (AMD EPYC)."]}